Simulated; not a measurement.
{"formula": "Fe2B7", "space_group": "Pbam", "property": "electric field gradients and quadrupole couplings", "method": {"name": "r²SCAN", "program": "dft", "known_error": "In our tests on 74 crystals, none a known magnet or with a U, 83 quadrupole couplings lay typically 10% from the measured ones, but small ones can be far off, and in four salts with nearly degenerate d orbitals Fe's Mössbauer splittings were mostly 1.6 to 3 times too large."}, "notes": ["The gradients are for atoms at rest. Vzz is the tensor's principal value of largest size. A coupling is the size of eQVzz/h, for the isotope's tabulated quadrupole moment Q (Stone, IAEA, INDC(NDS)-0833, 2021). A site's number counts its element's sites in the structure's order.", "The gradients are those of the magnetic state, whose order, uneven filling of the orbitals or slight distortion can give a site a gradient or an asymmetry that the structure's symmetry forbids. Where it makes a site's atoms differ, the largest is given. An NQR line leaves out the hyperfine field of that order, which would split it.", "The remaining notes are on the crystal's structure and ground state.", "The measured crystal that matches it was made under high pressure, and may be only metastable at normal pressure.", "r²SCAN puts the magnetic metals Cr, Fe and Co too low in energy beside many of their compounds, so one that has been made can seem unstable, most of all where that element is among its competing phases.", "r²SCAN can give a metal moments that are too large, or that the real one lacks, and can choose the wrong order."], "caution": "Some of these results are doubtful; see the notes after them.", "values": {"sites": {"Fe1": {"Vzz_1e21_V_per_m2": 4.85, "asymmetry": 0.55}, "Fe2": {"Vzz_1e21_V_per_m2": 5.49, "asymmetry": 0.68}, "Fe3": {"Vzz_1e21_V_per_m2": -6.73, "asymmetry": 0.56}, "Fe4": {"Vzz_1e21_V_per_m2": 3.86, "asymmetry": 0.93}, "B1": {"Vzz_1e21_V_per_m2": -0.86, "asymmetry": 0.63, "Vzz_axis": "towards a neighbouring B", "isotope": "11B", "quadrupole_coupling_size_MHz": 0.842, "highest_NQR_line_MHz": 0.448}, "B2": {"Vzz_1e21_V_per_m2": -0.55, "asymmetry": 0.44, "Vzz_axis": "at 24° to its shortest bond (to B)", "isotope": "11B", "quadrupole_coupling_size_MHz": 0.542, "highest_NQR_line_MHz": 0.28}, "B3": {"Vzz_1e21_V_per_m2": 0.74, "asymmetry": 0.24, "Vzz_axis": "at 67° to its shortest bond (to B)", "isotope": "11B", "quadrupole_coupling_size_MHz": 0.731, "highest_NQR_line_MHz": 0.369}, "B4": {"Vzz_1e21_V_per_m2": -0.86, "asymmetry": 0.38, "Vzz_axis": "towards a neighbouring B", "isotope": "11B", "quadrupole_coupling_size_MHz": 0.842, "highest_NQR_line_MHz": 0.431}, "B5": {"Vzz_1e21_V_per_m2": -0.78, "asymmetry": 0.64, "Vzz_axis": "along a", "isotope": "11B", "quadrupole_coupling_size_MHz": 0.764, "highest_NQR_line_MHz": 0.408}, "B6": {"Vzz_1e21_V_per_m2": -0.39, "asymmetry": 0.5, "Vzz_axis": "towards a neighbouring B", "isotope": "11B", "quadrupole_coupling_size_MHz": 0.385, "highest_NQR_line_MHz": 0.201}, "B7": {"Vzz_1e21_V_per_m2": -0.72, "asymmetry": 0.5, "Vzz_axis": "along a", "isotope": "11B", "quadrupole_coupling_size_MHz": 0.704, "highest_NQR_line_MHz": 0.366}, "B8": {"Vzz_1e21_V_per_m2": -0.22, "asymmetry": 0.86, "Vzz_axis": "at 54° to its shortest bond (to B)", "isotope": "11B", "quadrupole_coupling_size_MHz": 0.217, "highest_NQR_line_MHz": 0.121}, "B9": {"Vzz_1e21_V_per_m2": -0.79, "asymmetry": 0.71, "Vzz_axis": "towards a neighbouring B", "isotope": "11B", "quadrupole_coupling_size_MHz": 0.773, "highest_NQR_line_MHz": 0.418}, "B10": {"Vzz_1e21_V_per_m2": -1.05, "asymmetry": 0.16, "Vzz_axis": "towards a neighbouring B", "isotope": "11B", "quadrupole_coupling_size_MHz": 1.03, "highest_NQR_line_MHz": 0.518}, "B11": {"Vzz_1e21_V_per_m2": 0.51, "asymmetry": 0.83, "Vzz_axis": "at 87° to its shortest bond (to B)", "isotope": "11B", "quadrupole_coupling_size_MHz": 0.505, "highest_NQR_line_MHz": 0.28}, "B12": {"Vzz_1e21_V_per_m2": -1.26, "asymmetry": 0.21, "Vzz_axis": "towards a neighbouring B", "isotope": "11B", "quadrupole_coupling_size_MHz": 1.24, "highest_NQR_line_MHz": 0.623}, "B13": {"Vzz_1e21_V_per_m2": -0.31, "asymmetry": 0.53, "Vzz_axis": "towards a neighbouring B", "isotope": "11B", "quadrupole_coupling_size_MHz": 0.301, "highest_NQR_line_MHz": 0.157}, "B14": {"Vzz_1e21_V_per_m2": 0.97, "asymmetry": 0.67, "Vzz_axis": "at 64° to its shortest bond (to B)", "isotope": "11B", "quadrupole_coupling_size_MHz": 0.952, "highest_NQR_line_MHz": 0.511}}}, "structure": {"cell": {"a": 10.579, "b": 16.985, "c": 2.867}, "sites": [["Fe", "4g", 0.0319, 0.2216, 0], ["Fe", "4g", 0.11, 0.9667, 0], ["Fe", "4h", 0.1784, 0.6215, 0.5], ["Fe", "4h", 0.2336, 0.3843, 0.5], ["B", "4g", 0.0573, 0.5537, 0], ["B", "4g", 0.1004, 0.4451, 0], ["B", "4g", 0.1383, 0.838, 0], ["B", "4g", 0.1444, 0.7195, 0], ["B", "4g", 0.2078, 0.1792, 0], ["B", "4g", 0.2125, 0.2884, 0], ["B", "4g", 0.2116, 0.5223, 0], ["B", "4h", 0.0254, 0.3992, 0.5], ["B", "4h", 0.0375, 0.0478, 0.5], ["B", "4h", 0.0445, 0.7008, 0.5], ["B", "4h", 0.0533, 0.8685, 0.5], ["B", "4h", 0.1082, 0.302, 0.5], ["B", "4h", 0.124, 0.1404, 0.5], ["B", "4h", 0.194, 0.0367, 0.5]], "relaxed_in": "r²SCAN", "starting_structure": "a measured one from the Crystallography Open Database"}, "ground_state": {"method": "r²SCAN", "program": "dft", "energy_above_hull_meV_per_atom": 15, "magnetic_order": "antiferromagnetic", "kind_of_order_is_decided_in_this_method": false}, "notes_on_the_results": {"notes": ["By Löwdin's projections, B10's p orbital along the axis of Vzz holds 0.93 electrons, and the two across it 0.80 each on average; B12's p orbital along the axis of Vzz holds 0.93 electrons, and the two across it 0.77 each on average; B14's p orbital along the axis of Vzz holds 0.79 electrons, and the two across it 0.89 each on average. These counts move charge from anions to cations, so they compare only between sites with like neighbours, and to about 0.03 electron. In our tests an imbalance of under 0.2 electron followed the gradient poorly.", "At Fe1, Fe2, Fe3 and Fe4, a coarser mesh of k-points may change the gradient by up to a quarter, or by 0.04 × 10²¹ V/m² where it is small.", "Where the asymmetry is near 1, Vzz's sign and axis say little.", "The remaining notes are on the crystal's structure and ground state.", "The magnetic order is undecided, since the lowest states are too close to rank with confidence.", "Against the structure on which the magnetic orders were first compared, the lowest one's relaxation shifts atoms by up to 0.10 Å."]}, "run_times": {"this_property": ["r²SCAN single point with electric field gradients, 2 runs (72 atoms, spin-polarised): 2.5 min (108 k-points) and 5.9 min (208 k-points) on 16 vCPUs (AMD EPYC).", "r²SCAN single point (72 atoms, 216 k-points, spin-polarised): 6.3 min on 16 vCPUs (AMD EPYC).", "Together these used 3.9 vCPU-hours."]}}